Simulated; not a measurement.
{"formula": "MgTa2O6", "space_group": "Pmn2_1", "property": "second-order optical susceptibility", "method": {"name": "r²SCAN perturbation theory to third order, for the electrons at low frequency with the ions held", "program": "The DFT code, with our own scripts for the figures over directions", "known_error": "In our tests on 17 crystals with gaps over 1.5 eV in r²SCAN, a main entry was typically 15% from the one measured with infrared light and at worst 3 times it, in NaNO₂, and small entries were far rougher."}, "notes": ["The response has local fields but no excitons, and keeps r²SCAN's own gap, which is about 3.7 eV on its k-mesh, though a mesh can miss the band edges.", "d is half of χ⁽²⁾, in Voigt's notation with x, y and z along a, b and c. Symmetry, and Kleinman's at low frequency, gives the entries that aren't listed, and all change sign in the inverted crystal.", "A powder's d is Kurtz and Perry's root mean square over orientations, which ignores phase matching. The largest d is a size, without its sign.", "Miller's ratio is the powder's d over the cube of the mean linear susceptibility.", "The values leave out spin–orbit coupling.", "The remaining notes are on the crystal's structure and ground state.", "In a wide-gap oxide of Ti, V, Nb, Ta, Mo or W, the gap in r²SCAN is typically 0 to 15% below the measured edge of absorption, by our tests."], "structure": {"cell": {"a": 7.501, "b": 5.493, "c": 5.149}, "sites": [["Mg", "2a", 0, 0.1768, 0], ["Ta", "4b", 0.2475, 0.7387, 0.0233], ["O", "2a", 0, 0.2713, 0.3865], ["O", "2a", 0, 0.7882, 0.1299], ["O", "4b", 0.1827, 0.4356, 0.8545], ["O", "4b", 0.1919, 0.9777, 0.7609]], "relaxed_in": "r²SCAN", "starting_structure": "a calculated one from the Alexandria database"}, "values": {"powder_d_pm_per_V": 4.3, "largest_d_with_pump_and_harmonic_polarised_alike_pm_per_V": 10.1, "light_polarised_for_that_d": "along c", "d_pm_per_V": {"d33": 10.1, "d31": -1.26, "d32": 0.77}, "refractive_indices_for_light_polarised": {"along a": 2.218, "along b": 2.241, "along c": 2.133}, "miller_ratio_pm_per_V": 0.077}, "measured": ["Measured on MgTa2O6 (P42/mnm): refractive index 2.07 (in the basal plane, direct focusing in a polarizing microscope).", "Measured on MgTa2O6 (P42/mnm): refractive index 2.18 (along c, direct focusing in a polarizing microscope)."], "ground_state": {"method": "r²SCAN", "program": "dft", "energy_above_hull_meV_per_atom": 77, "magnetic_order": "none"}, "notes_on_the_results": {"notes": ["The remaining notes are on the crystal's structure and ground state.", "The crystal lies 77 meV per atom above another structure of this formula, one built by analogy with a form of CdTa₂O₆, in space group Pbcn.", "Another structure of this formula, a measured one (COD 2002433) in space group P4_2/mnm, lies 71 meV per atom below the crystal."]}, "run_times": {"this_property": ["r²SCAN DFPT Raman tensors and χ⁽²⁾ with their ground state (18 atoms, 18 k-points, 120-point k-mesh for the density and further k-points of its own for the field's response): 5.3 min on 16 vCPUs (Intel Xeon)."]}}